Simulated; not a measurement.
{"formula": "Na2UO2Se2", "space_group": "C2/m", "property": "spin–orbit splittings at the band edges", "method": {"name": "r²SCAN with spin–orbit coupling", "program": "dft", "known_error": "In our tests on 11 semiconductors with no atom heavier than tellurium, r²SCAN's split-off energies were typically 5% under the measured ones (in Carrier and Wei, arXiv:cond-mat/0403409), while its gaps are usually too narrow, and its spin splittings have had only one test against measurement (Sakano et al., arXiv:1205.3005)."}, "notes": ["The bands, and so the gap, were made self-consistent with spin–orbit coupling, with no atom moved.", "The crystal has an inversion, which with time reversal keeps every level twofold, so no band's spins are split.", "Coordinates of k are in the reciprocal axes of the conventional cell.", "The remaining notes are on the crystal's structure and ground state.", "The gap in r²SCAN is typically 20 to 30% too narrow, by our tests.", "With spin–orbit coupling a gap in r²SCAN is usually too narrow, so it needn't be nearer the real one than the gap without."], "structure": {"cell": {"a": 11.919, "b": 4.132, "c": 7.035, "beta": 122.43}, "sites": [["Na", "4i", 0.1955, 0, 0.7366], ["U", "2a", 0, 0, 0], ["O", "4i", 0.1715, 0, 0.0645], ["Se", "4i", 0.4368, 0, 0.6856]], "relaxed_in": "r²SCAN", "starting_structure": "a calculated one from the Alexandria database"}, "values": {"r²SCAN_gap_without_the_coupling_eV": 1.12, "r²SCAN_gap_with_the_coupling_eV": 0.82, "valence_top_at": "near k = (0, 0.36, 0)", "conduction_bottom_at": "zone-boundary point k = (0.5, 0.5, −0.5)", "valence_spin_splitting_meV": 0, "valence_spin_splitting_coefficient_α_eV_Å": 0, "conduction_spin_splitting_meV": 0, "conduction_spin_splitting_coefficient_α_eV_Å": 0}, "ground_state": {"method": "r²SCAN", "program": "dft", "energy_above_hull_meV_per_atom": 32, "magnetic_order": "none"}, "notes_on_the_results": {"notes": ["Without the coupling, the conduction edge at the zone-boundary point k = (0, 0, 0.5) has three levels within 820 meV. With it, the second pair of levels there lies 444 meV higher than the first, and the third 1.08 eV higher. The closest fit to one threefold level has a split-off energy of 544 meV. That doesn't count as a value, since they may be unrelated f levels of U.", "Without the coupling, the valence edge isn't a threefold level that lies clear of the other bands, so it gets no split-off energy."]}, "run_times": {"this_property": ["r²SCAN+SOC single point with band energies (7 atoms, 72 k-points, with a search for the band edges over many further k-points): 17 s on 16 vCPUs (Intel Xeon)."]}}